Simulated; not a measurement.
{"formula": "Ca3Fe2Ni4", "space_group": "C2/m", "property": "Bader charges", "method": {"name": "r²SCAN, with Bader's analysis of the density", "program": "our DFT code", "known_error": "In our tests on over 100 crystals, our DFT code's and VASP's mean charges of an element differed by 0.01 e in the median, and by about 0.3 e at most, in perchlorates, where our DFT code's match a calculation with all the electrons."}, "notes": ["Sites are numbered by element in the order of the structure's list, and are given only where an element's atoms differ by 0.05 e or more.", "A Bader charge is not an oxidation state: in a salt it's usually smaller, and in an alloy it also counts how the atoms share the space.", "Our own script averages the atoms' charges, and gives any maximum of the density on a bond between two like atoms of a non-metal or metalloid to those atoms.", "Electrons between the atoms, as in an electride, count as an atom's unless the density has a maximum there.", "The remaining notes are on the crystal's structure and ground state.", "r²SCAN puts the magnetic metals Cr, Fe and Co too low in energy beside many of their compounds, so one that has been made can seem unstable, most of all where that element is among its competing phases.", "r²SCAN can give a metal moments that are too large, or that the real one lacks, and can choose the wrong order."], "structure": {"cell": {"a": 10.326, "b": 4.015, "c": 8.069, "beta": 103.82}, "sites": [["Ca", "2a", 0, 0, 0], ["Ca", "4i", 0.3715, 0, 0.6247], ["Fe", "4i", 0.3261, 0, 0.2176], ["Ni", "4i", 0.0809, 0, 0.6335], ["Ni", "4i", 0.2572, 0, 0.9169]], "relaxed_in": "r²SCAN", "starting_structure": "a calculated one from the Alexandria database"}, "values": {"mean_charges_e": {"Ca": 1.31, "Fe": -0.2, "Ni": -0.88}, "charges_of_unlike_sites_e": {"Ca1": 1.36, "Ca2": 1.29, "Ni1": -1.01, "Ni2": -0.75}, "mean_basin_volumes_Å3": {"Ca": 14.5, "Fe": 19.4, "Ni": 20.1}}, "ground_state": {"method": "r²SCAN", "program": "our DFT code", "energy_above_hull_meV_per_atom": 87, "magnetic_order": "antiferromagnetic"}, "run_times": {"this_property": ["Our DFT code, r²SCAN single point with Bader charges (18 atoms, 288 k-points, spin-polarised): 2.5 min on 16 vCPUs (Intel Xeon)."]}}